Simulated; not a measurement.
{"formula": "SbSe", "space_group": "P-3m1", "property": "electric field gradients and quadrupole couplings", "method": {"name": "r²SCAN+rVV10", "program": "dft", "known_error": "These runs use's own PAW data, which differ from the ground state's."}, "notes": ["The gradients are for atoms at rest. Vzz is the tensor's principal value of largest size. A coupling is the size of eQVzz/h, for the isotope's tabulated quadrupole moment Q (Stone, IAEA, INDC(NDS)-0833, 2021). A site's number counts its element's sites in the structure's order.", "Spin–orbit coupling is left out, which can move the gradients at and beside Sb. In our tests it moved some heavy elements' by next to nothing, and Bi's in Bi₂Se₃ by over half."], "caution": "Some of these results are doubtful; see the notes after them.", "values": {"sites": {"Sb1": {"Vzz_1e21_V_per_m2": -1.9, "asymmetry": 0.0, "Vzz_axis": "along c", "isotope": "121Sb", "quadrupole_coupling_size_MHz": 24.9, "highest_NQR_line_MHz": 7.48}, "Sb2": {"Vzz_1e21_V_per_m2": -1.47, "asymmetry": 0.0, "Vzz_axis": "along c", "isotope": "121Sb", "quadrupole_coupling_size_MHz": 19.4, "highest_NQR_line_MHz": 5.81}, "Sb3": {"Vzz_1e21_V_per_m2": -5.62, "asymmetry": 0.0, "Vzz_axis": "along c", "isotope": "121Sb", "quadrupole_coupling_size_MHz": 73.7, "highest_NQR_line_MHz": 22.1}, "Se1": {"Vzz_1e21_V_per_m2": -2.31, "asymmetry": 0.0}, "Se2": {"Vzz_1e21_V_per_m2": -5.24, "asymmetry": 0.0}, "Se3": {"Vzz_1e21_V_per_m2": 7.91, "asymmetry": 0.0}}}, "structure": {"cell": {"a": 4.076, "c": 23.393}, "sites": [["Sb", "2c", 0, 0, 0.1244], ["Sb", "2d", "1/3", "2/3", 0.2826], ["Sb", "2d", "1/3", "2/3", 0.5345], ["Se", "2c", 0, 0, 0.3483], ["Se", "2d", "1/3", "2/3", 0.0596], ["Se", "2d", "1/3", "2/3", 0.796]], "relaxed_in": "r²SCAN+rVV10", "starting_structure": "a calculated one, made by putting other elements into a structure from the Materials Project or the Crystallography Open Database and relaxing it with the learned potential PET-OMat"}, "ground_state": {"method": "r²SCAN+rVV10", "program": "dft", "energy_above_hull_meV_per_atom": 22, "magnetic_order": "none"}, "notes_on_the_results": {"notes": ["At Sb2, a coarser mesh of k-points changes the gradient by 6%.", "By Löwdin's projections in the DFT code, Sb1's p orbital along the axis of Vzz holds 0.84 electrons, and the two across it 0.82 each on average; Sb2's p orbital along the axis of Vzz holds 0.84 electrons, and the two across it 0.83 each on average; Sb3's p orbital along the axis of Vzz holds 1.12 electrons, and the two across it 1.01 each on average. These counts move charge from anions to cations, so they compare only between sites with like neighbours, and to about 0.03 electron. In our tests an imbalance of under 0.2 electron followed the gradient poorly.", "At Se1, Se2 and Se3, a coarser mesh of k-points may change the gradient by up to a quarter, or by 0.04 × 10²¹ V/m² where it is small.", "The remaining notes are on the crystal's structure and ground state.", "Learned potentials relaxed some other structures of this formula and put them higher, and DFT didn't calculate them, so one may still be lower.", "The ground state's bands, in r²SCAN+rVV10, touch or overlap only slightly, and that functional can close a real gap."]}, "run_times": {"this_property": ["r²SCAN+rVV10 single point with electric field gradients (12 atoms, 729 k-points): 93 s on 4 vCPUs (Intel Xeon).", "r²SCAN+rVV10 single point with electric field gradients on a coarser k-mesh as a check (12 atoms, 288 k-points): 42 s on 4 vCPUs (Intel Xeon).", "r²SCAN+rVV10 single point (12 atoms, 144 k-points): 35 s on 4 vCPUs (AMD EPYC).", "Together these used 11 vCPU-minutes."]}}